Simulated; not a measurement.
{"formula": "Mn2VF6", "space_group": "P4_2/mnm", "property": "altermagnetism and spin splitting", "method": {"name": "r²SCAN+U (U = 1.7 eV on Mn and 1 eV on V)", "program": "dft", "known_error": "Its classing of a given order agreed with a second analysis for all 137 antiferromagnets in our tests, and r²SCAN overstated the largest splitting by 40% in the one metal that we set against photoemission (Yang et al., arXiv:2405.12575)."}, "notes": ["A mean splitting is over a k-mesh with points where symmetry allows no splitting, which in our tests made it typically 5% too low, and can hide most of a small one.", "The remaining notes are on the crystal's structure and ground state.", "In our tests on five chlorides and bromides, the gap in r²SCAN with a U was up to 1.5 eV too narrow. We have tested no fluoride, whose gap may be several eV too narrow.", "r²SCAN+U can choose the wrong magnetic order, or give one to a crystal that really has none."], "structure": {"cell": {"a": 4.859, "c": 9.896}, "sites": [["Mn", "4e", 0, 0, 0.3339], ["V", "2a", 0, 0, 0], ["F", "4f", 0.3031, 0.3031, 0], ["F", "8j", 0.3069, 0.3069, 0.3354]], "relaxed_in": "r²SCAN+U (U = 1.7 eV on Mn and 1 eV on V)", "starting_structure": "a calculated one from the Alexandria database"}, "values": {"is_altermagnet": true, "largest_spin_moment_within_a_sphere_μB": 4.26, "wave_type": "d", "mean_splitting_in_the_top_1_eV_of_filled_states_eV": 0.009, "mean_splitting_in_the_bottom_1_eV_of_empty_states_eV": 0.008, "largest_splitting_in_those_filled_states_eV": 0.039, "is_clearly_below_other_sorts_of_order": true, "best_other_order_less_best_altermagnet_meV_per_magnetic_atom": 2.1}, "ground_state": {"method": "r²SCAN+U", "program": "dft", "energy_above_hull_meV_per_atom": 2, "magnetic_order": "antiferromagnetic"}, "notes_on_the_results": {"notes": ["In the calculated order, spins are parallel out to 3.30 Å, and opposed in all of the Mn–V pairs at 3.81 Å and in all of the Mn–Mn pairs at 3.82 Å. The real crystal's pattern can be another.", "It is an altermagnet, of d-wave type. No translation or inversion takes one spin's atoms to the other's, but a fourfold screw rotation does. So the two spins' bands are split, with a sign that changes across two surfaces through Γ. Of the orders that were searched, the best that isn't an altermagnet lies 3.6 meV per Mn or V atom higher. That compares the best order of each sort on the structure and k-points of the search's rougher runs, and so leaves out what each gains by relaxing. An order that alternates from cell to cell is no altermagnet. For each of the 5 distinct ways to double the cell, the one that is most like this order was also run, with no atom moved from this order's own relaxed structure. The lowest of those, which alternates across the (001) planes, lies 2.1 meV per Mn or V atom higher. The energy that is given for the best other order counts the lowest of the doubled cells too.", "The splittings leave out spin–orbit coupling, and are between each band and the same band of the other spin at its k-point. The largest splitting found in the top 1 eV of the filled states is 0.039 eV, between −0.20 and −0.16 eV from the valence top, at a point near k = (0.25, 0.25, 0.5). Bands are paired in order of energy, which understates a splitting where they cross. Here k is in the reciprocal axes of the conventional cell."]}, "run_times": {"this_property": ["r²SCAN+U single point, 6 runs (spin-polarised): from 14 s (18 atoms, 128 k-points) to 33 s (36 atoms, 64 k-points) on 16 vCPUs (AMD EPYC), summing to 2.5 min."]}}